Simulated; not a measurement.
{"formula": "CeCr2Si2C", "space_group": "P4/mmm", "property": "orbital make-up of the electronic states", "method": {"name": "r²SCAN, with Löwdin's projections of the states", "program": "our DFT code", "known_error": "In our tests on 61 crystals, our DFT code and VASP agreed within 0.05 eV on a centre and 1 point on a share nine times in ten, but another choice of orbitals often changes a share by 10 to 60% of itself, and typically moves a centre by 0.1 eV, or by 0.3 for an early metal's d and 0.7 for a metal's p."}, "notes": ["Our DFT code projects the states on free atoms' orbitals, made orthogonal by Löwdin's method, and our own script averages over energy, so counts and shares are approximate.", "A shell's centre is the mean energy of the middle 80% of its filled states, over all its element's atoms, and its marks are the means around their 10% and 90% points. Its count includes its share of the bonds, so a formally empty shell has one too.", "Energies are from the Fermi level, and states are counted down to −12 eV, or −17 for Ce 5d, Cr 3d, Si 3p and C 2p. A shell may have gaps between its marks, so its centre is a mean and needn't be a level. Weight in a distant band can pull a mark far out, and the centre too.", "Densities of states are of both spins, and are converged to about 5%, except beside narrow peaks and in dips. Those at the Fermi level are averaged over about 0.1 eV, so beside a steep edge they take in its tail.", "The rest of the states lies in shells that aren't named, such as most elements' outer s, or in no orbital, as between the atoms. Most metals' empty p shells aren't projected on, so their neighbours' counts and shares take in part of that weight.", "The d shell of Ce is wide enough to take in part of the neighbours' states, so its weight in the filled states and at the Fermi level can be too high.", "These states are calculated without spin–orbit coupling, which would split Ce 4f.", "The remaining notes are on the crystal's structure and ground state.", "r²SCAN leaves the 4f electron of trivalent Ce at the Fermi level, which can make an insulator a metal. A partly filled 4f shell has several states in r²SCAN, and a calculation can end in one that is up to 0.1 eV per atom above the lowest.", "r²SCAN can give a metal moments that are too large, or that the real one lacks, and can choose the wrong order."], "structure": {"cell": {"a": 3.979, "c": 5.407}, "sites": [["Ce", "1a", 0, 0, 0], ["Cr", "2e", 0, 0.5, 0.5], ["Si", "2h", 0.5, 0.5, 0.2199], ["C", "1b", 0, 0, 0.5]], "relaxed_in": "r²SCAN", "starting_structure": "a measured one from the Crystallography Open Database"}, "values": {"filled_shells": {"Ce 5d": {"electrons_per_atom": 2.5, "centre_eV": null, "lower_mark_eV": null, "upper_mark_eV": -0.6}, "Ce 4f": {"electrons_per_atom": 1.1, "centre_eV": -0.8, "lower_mark_eV": -3.0, "upper_mark_eV": -0.1}, "Cr 3d": {"electrons_per_atom": 5.1, "centre_eV": -2.62, "lower_mark_eV": -5.9, "upper_mark_eV": -0.6}, "Si 3p": {"electrons_per_atom": 2.7, "centre_eV": -3.46, "lower_mark_eV": -7.0, "upper_mark_eV": -1.5}, "C 2p": {"electrons_per_atom": 3.1, "centre_eV": -4.21, "lower_mark_eV": -5.9, "upper_mark_eV": -2.3}}, "states_at_the_fermi_level_per_eV_per_atom": 0.75, "mean_states_per_eV_per_atom_in_ranges_from_the_fermi_level": {"−1.5 to 0 eV": 0.54, "−0.3 to 0 eV": 0.58, "0 to 0.3 eV": 1.39, "0 to 1.5 eV": 1.94}, "shares_at_the_fermi_level_percent": {"Ce 4f": 41, "Cr 3d": 36, "Ce 5d": 10, "Si 3p": 5, "C 2p": 4, "the rest": 4}, "states_at_the_fermi_level_per_eV_per_atom_of_its_element": {"Ce 5d": 0.47, "Ce 4f": 1.84, "Cr 3d": 0.81, "Si 3p": 0.12, "C 2p": 0.18}}, "ground_state": {"method": "r²SCAN", "program": "our DFT code", "energy_above_hull_meV_per_atom": 0, "magnetic_order": "ferromagnetic"}, "notes_on_the_results": {"notes": ["Part of Ce 5d lies far down, among the s bands, which pull its lower mark down to −9.1 eV, and can pull its centre too, which comes out at −3.45 eV, so neither is given as a value.", "Within 1.5 eV of the Fermi level the density of states, per eV and atom and averaged over about 0.1 eV, is highest (3.27) at +0.80 eV. It stays above half of that from +0.23 to +1.08 eV. Within 1.5 eV of the Fermi level it is lowest (0.34) at −0.80 eV."]}, "run_times": {"this_property": ["Our DFT code, r²SCAN single point with density of states (6 atoms, 567 k-points, 3,468-point k-mesh for the density of states, spin-polarised): 27 s on 16 vCPUs (AMD EPYC)."]}}